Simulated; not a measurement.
{"formula": "WSe2", "space_group": "P6_3/mmc", "property": "point defect", "of": {"defect": "B on Se's site"}, "method": {"name": "r²SCAN+rVV10 supercell at one k-point, searched from several starting structures in PBEsol, corrected for its size, and set against HSE06's band edges, with the energies of the states that are stable or nearly so from a larger supercell of 114 atoms", "program": "VASP 6.6.1, with our DFT code for the band edges and the permittivity, and pydefect 0.10.1 for the correction", "known_error": "This sort of defect wasn't checked systematically, but donors' levels deeper than 0.1 eV were 0.4 eV from measured ones on average, and anion vacancies' 0.6 eV; formation energies were 0.5 eV off for Schottky and Frenkel pairs, nearly all in halides, and a like calculation of neutral oxygen vacancies was 0.8 eV off; those tests had no larger supercell."}, "notes": ["Charges from +1 to −3 were calculated, in a supercell of 54 atoms whose images lie 9.9 Å apart. There, at one mean-value k-point, away from Γ, VASP relaxed 16 defect structures with PBEsol, and then, with r²SCAN+rVV10, the best at each charge that the defect held. A relaxation stops, often at its first step in the second functional, once it is predicted to gain under 4 meV more in the first or 8 meV in the second, and that gain is counted. One that runs out of steps may have up to 50 meV left. The size correction (after Kumagai and Oba) uses a static permittivity of 6.4 to 14.6 by axis.", "Only the nearest neighbours are listed, so longer bonds may be left out.", "The remaining notes are on the crystal's structure and ground state.", "The gap in r²SCAN+rVV10 is typically 20 to 30% too narrow, by our tests."], "caution": "Some of these results are doubtful; see the notes after them.", "structure": {"cell": {"a": 3.3, "c": 13.149}, "sites": [["W", "2c", "1/3", "2/3", 0.25], ["Se", "4f", "1/3", "2/3", 0.6233]], "relaxed_in": "r²SCAN+rVV10", "starting_structure": "a measured one from the Crystallography Open Database"}, "values": {"host_band_gap_eV": 1.5, "stable_charges": [0, -1], "transition_levels": [{"charges": "0/-1", "above_valence_band_eV": 0.26, "below_conduction_band_eV": 1.25}], "formation_energy_with_fermi_level_at_valence_band_top_eV": {"0": 3.16, "-1": 3.42}, "formation_energy_with_fermi_level_in_mid_gap_eV": 2.67, "growth_for_these_energies": {"favours_the_defect": "most", "chemical_potentials_from_elements_at_0_K_eV": {"B": -0.33, "Se": -0.69}, "in_equilibrium_with": ["solid WB₂ from our own calculations"]}, "unpaired_electrons": {"0": 1, "-1": 0}, "capture_of_a_carrier": {"charge_before": 0, "captures": "electron", "zero_phonon_line_eV": 1.25, "relaxation_energy_eV": 0.1, "mean_phonon_energy_meV": 45, "huang_rhys_factor": 2.2, "classical_barrier_to_nonradiative_capture_eV": 3.31, "emission_peak_if_radiative_eV": 1.15, "emission_width_at_300_K_eV": 0.19}}, "ground_state": {"method": "r²SCAN+rVV10", "program": "our DFT code", "energy_above_hull_meV_per_atom": 0, "magnetic_order": "none"}, "notes_on_the_results": {"notes": ["Aligned by the mean electrostatic potential, HSE06's valence-band top lies 0.18 eV below r²SCAN+rVV10's, and its conduction-band bottom 0.20 eV above r²SCAN+rVV10's, whose gap is 1.12 eV with the supercell's settings. These values leave out spin–orbit coupling, which narrows the ground state's gap by 0.08 eV. Unless it is said below, a deep level stays put while those edges move, so its depth changes by that edge's shift.", "With r²SCAN+rVV10, VASP also relaxed the states that are stable or nearly so in a larger supercell, of 114 atoms whose images lie 14.4 Å apart, and corrected them likewise. That changed their energies by +0.02 eV at 0 and −0.11 eV at −1. The results include those changes, while the structures, the relaxation that follows a capture and any other state's energy are the first cell's. Counting from the valence-band top, the first cell alone gave (0/−1) at 0.38 eV. A still larger cell might move (0/−1) and the formation energy by up to as much again, either way.", "No positive state was found to be stable in the gap (though the crossing (+1/0) lies only 0.42 eV inside the valence band).", "At a charge of −1, it has 3 W at 2.14 Å, where Se had 3 W at 2.53 Å, and lies 0.7 Å off the site. At a charge of 0, with one unpaired electron and 65% of the atoms' spin on three W, it has 3 W at 2.09 to 2.17 Å and 1 Se at 2.54 Å, where Se had 3 W at 2.53 Å, and lies 0.8 Å off the site.", "At a charge of 0 the defect can capture an electron from the conduction-band bottom, which frees 1.25 eV. The atoms then move, by 1.5 amu^½ Å in mass-weighted distance, and give 0.10 eV to phonons, so the emission peaks at 1.15 eV. By the forces that set off that motion, the phonons' mean energy is 45 meV, and so the Huang–Rhys factor is 2.2. That makes the band 0.16 eV wide at half its height in the cold, and 0.19 eV at 300 K. The two states' parabolas cross 3.3 eV up, which is the classical barrier to capture without light. Any error in HSE06's gap passes into these energies. Stiff modes rule the phonons' mean energy, so the Huang–Rhys factor is a lower bound. In our tests in GaN, this method's emission peaks were 0.15 to 0.9 eV too low.", "These numbers aren't settled, and are only for information. With the Fermi level at the valence-band top, the formation energy came out at 3.58 eV at a charge of +1.", "The functionals r²SCAN+rVV10 and HSE06 agree that this defect can turn negative (an acceptor level), and that it is stable at a charge of 0 and −1. A level counts here however deep it is, and needn't dope the crystal. The one level that can be compared is (0/−1): r²SCAN+rVV10 and HSE06 put it 17% and 16% of the way up their gaps, and differ by 1% of the gap. These results aren't independent: the hybrid starts from r²SCAN+rVV10's structures and spins and tries no other charge, and r²SCAN+rVV10 takes HSE06's band edges. The defect wasn't calculated in DD-RSH-CAM.", "Across a series of dopants on Se's site in this crystal, r²SCAN+rVV10 and HSE06 mostly agree on the trend of the levels that both give as values. Among 6 dopants, 19 pairs of those levels have the same charges and lie at least 5% of the gap apart in some functional, and both put 18 of these pairs in the same order. That leaves out any level that one of them doesn't settle, on which they may agree less. On whether a dopant can turn positive, negative, both or neither anywhere in the gap, they agree for 8 of the 8 whose stable charges both give. DD-RSH-CAM has too few of those levels to be compared."]}, "run_times": {"this_property": ["Our DFT code, r²SCAN single point, 2 runs (6 atoms): 4 s (363 k-points) and 6 s (98 k-points) on 4 vCPUs.", "Our DFT code, r²SCAN single point with band energies, 3 runs (6 atoms): from 4 s (98 k-points, bands at 27 k-points) to 15 s (243 k-points, bands at 4 k-points) on 4 vCPUs, summing to 28 s.", "Our DFT code, HSE06 single point with band energies (6 atoms, 128 k-points, bands at 3 k-points): 21 s on 16 vCPUs (AMD EPYC).", "Our DFT code, r²SCAN DFPT Γ-point phonons, permittivity and Born charges with their ground state (6 atoms, 128 k-points, further k-points of its own for the field's response): 44 s on 4 vCPUs (AMD EPYC 9R45).", "pydefect, finite-size charge corrections, 23 runs: 1 to 4 s each on 4 vCPUs (AMD EPYC), summing to 49 s.", "Its runs, timed or not, include those on the perfect crystal, and any on an element, but not those behind its hull of competing phases."]}}